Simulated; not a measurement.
{"series": "Al(N(CH3)2)2* + RuCl2(CO)3* → Al(N(CH3)2)2Cl* + RuCl(CO)3*, on the clean faces of conductors", "what_changes": "the face", "about": "These values are gathered from the members' own records, and the series may have further members that aren't given here. A pair of members is compared in the methods that have both. The methods disagree on it if two put it in opposite orders, each by more than any stated margin, and it's otherwise too close to tell if one is within that margin. Signs are counted likewise. A percentage is null where the mean size is within the margin. Agreement between methods doesn't show that they're right.", "quantities": [{"quantity": "the reaction's energy, in eV", "methods_and_checks": ["Plane-wave PAW DFT. rev-vdW-DF2 made the structures and vibrations, from starts that learned potentials proposed, and r²SCAN+rVV10, optB88-vdW and RPBE are single points on those structures. optB88-vdW is close kin to rev-vdW-DF2, so their agreement shows little, and RPBE has no dispersion, so it binds large fragments too weakly. A star marks what is adsorbed. Each fragment is alone in its cell on a clean face, where a film that grows is crowded and rough. Energies are electronic, with no zero-point energy unless they say so. Against 9 binding energies of H, O and small molecules on Ru, Rh and Ir, derived from measurements, the mean absolute error was 0.33 eV (29% of the mean size) in rev-vdW-DF2, 0.49 (43%) in r²SCAN+rVV10, 0.33 (29%) in optB88-vdW and 0.29 (25%) in RPBE. In rev-vdW-DF2, all of them were too strong. RPBE's error is mostly that of NH₃ and two alkanes, which it binds too weakly or not at all. In rev-vdW-DF2, 7 differences between them of over 0.2 eV (0.61 on average) were 25% off, and 100% had the right sign. So rev-vdW-DF2 missed our pass mark (0.2 eV and 25%, with differences under 50% off and 85% right in sign). Trends between faces are barely tested. No measured case had a halogen, a precursor or a large ligand, or was on Mo or a compound. In all 26 whole reactions that were checked against tabulated enthalpies (of metal halides, carbonyls and RuO₄), all four methods put the way from the gaseous precursor to the film too far uphill, by a mean 1.6 to 1.9 eV a molecule (47% to 57% of the mean size). Their spread doesn't show this error, and how it's shared among the steps is unknown."], "members": [{"member": "RuAl(100)", "rev-vdW-DF2": -1.32, "r²SCAN+rVV10": -1.47, "optB88-vdW": -1.24, "RPBE": -0.85}, {"member": "RuAl(110)", "rev-vdW-DF2": -1.17, "r²SCAN+rVV10": -1.32, "optB88-vdW": -1.2, "RPBE": -1.06}], "agreement": {"margin": 0.05, "all methods but RPBE": {"on_each_member's_sign": {"agree": 2, "disagree": 0}, "on_each_pair's_order": {"agree": 0, "disagree": 0, "too_close_to_tell": 1}}, "all methods": {"on_each_member's_sign": {"agree": 2, "disagree": 0}, "on_each_pair's_order": {"agree": 0, "disagree": 1}}, "r²SCAN+rVV10 against rev-vdW-DF2": {"on_each_member's_sign": {"agree": 2, "disagree": 0}, "on_each_pair's_order": {"agree": 1, "disagree": 0}, "mean_difference": -0.15, "mean_absolute_difference_as_percent_of_the_mean_size": 12.0, "mean_absolute_difference_in_changes_between_members_as_percent_of_their_mean_size": 0.0}, "optB88-vdW against rev-vdW-DF2": {"on_each_member's_sign": {"agree": 2, "disagree": 0}, "on_each_pair's_order": {"agree": 0, "disagree": 0, "too_close_to_tell": 1}, "mean_difference": 0.025, "mean_absolute_difference_as_percent_of_the_mean_size": 4.4, "mean_absolute_difference_in_changes_between_members_as_percent_of_their_mean_size": 73.3}, "RPBE against rev-vdW-DF2": {"on_each_member's_sign": {"agree": 2, "disagree": 0}, "on_each_pair's_order": {"agree": 0, "disagree": 1}, "mean_difference": 0.29, "mean_absolute_difference_as_percent_of_the_mean_size": 23.3, "mean_absolute_difference_in_changes_between_members_as_percent_of_their_mean_size": 240.0}}}, {"quantity": "the barrier, as the rise from the reactants to the highest of them, the top and the products, in eV", "methods_and_checks": ["Plane-wave PAW DFT. rev-vdW-DF2 made the structures and vibrations, from starts that learned potentials proposed, and r²SCAN+rVV10, optB88-vdW and RPBE are single points on those structures. optB88-vdW is close kin to rev-vdW-DF2, so their agreement shows little, and RPBE has no dispersion, so it binds large fragments too weakly. A star marks what is adsorbed. Each fragment is alone in its cell on a clean face, where a film that grows is crowded and rough. Energies are electronic, with no zero-point energy unless they say so. Against 15 barriers of small molecules on Ru, Rh, Ir and NiAl, derived from measurements (three are those of functionals that match molecular beams, one of them RPBE), the mean absolute error was 0.41 eV (46% of the mean size) in rev-vdW-DF2, 0.50 (55%) in r²SCAN+rVV10, 0.35 (39%) in optB88-vdW and 0.16 (18%) in RPBE. On average rev-vdW-DF2 put the 7 from the gas 0.56 eV (77%) too low, the 5 splittings on the surface 0.29 eV (31%) too low and the 3 recombinations 0.28 eV (22%) too high. In rev-vdW-DF2, 29 differences between them of over 0.2 eV (0.87 on average) were 58% off, and 86% had the right sign. So rev-vdW-DF2 missed our pass mark (0.2 eV and 25%, with differences under 50% off and 85% right in sign). RPBE met it. Trends between faces are barely tested. No measured case had a halogen, a precursor or a large ligand, or was on Mo or a silicide. In all 26 whole reactions that were checked against tabulated enthalpies (of metal halides, carbonyls and RuO₄), all four methods put the way from the gaseous precursor to the film too far uphill, by a mean 1.6 to 1.9 eV a molecule (47% to 57% of the mean size). Their spread doesn't show this error, and how it's shared among the steps is unknown."], "members": [{"member": "RuAl(100)", "note": "The minimum just before the top, with the reactants side by side, lies 0.10 eV below them apart, so the barrier from there is that much higher.", "rev-vdW-DF2": 0.15, "r²SCAN+rVV10": 0.13, "optB88-vdW": 0.13, "RPBE": 0.46}, {"member": "RuAl(110)", "rev-vdW-DF2": 0.5, "r²SCAN+rVV10": 0.43, "optB88-vdW": 0.39, "RPBE": 0.61}], "agreement": {"margin": 0.05, "all methods but RPBE": {"on_each_member's_sign": {"agree": 2, "disagree": 0}, "on_each_pair's_order": {"agree": 1, "disagree": 0}}, "all methods": {"on_each_member's_sign": {"agree": 2, "disagree": 0}, "on_each_pair's_order": {"agree": 1, "disagree": 0}}, "r²SCAN+rVV10 against rev-vdW-DF2": {"on_each_member's_sign": {"agree": 2, "disagree": 0}, "on_each_pair's_order": {"agree": 1, "disagree": 0}, "mean_difference": -0.045, "mean_absolute_difference_as_percent_of_the_mean_size": 13.8, "mean_absolute_difference_in_changes_between_members_as_percent_of_their_mean_size": 14.3}, "optB88-vdW against rev-vdW-DF2": {"on_each_member's_sign": {"agree": 2, "disagree": 0}, "on_each_pair's_order": {"agree": 1, "disagree": 0}, "mean_difference": -0.065, "mean_absolute_difference_as_percent_of_the_mean_size": 20.0, "mean_absolute_difference_in_changes_between_members_as_percent_of_their_mean_size": 25.7}, "RPBE against rev-vdW-DF2": {"on_each_member's_sign": {"agree": 2, "disagree": 0}, "on_each_pair's_order": {"agree": 1, "disagree": 0}, "mean_difference": 0.21, "mean_absolute_difference_as_percent_of_the_mean_size": 64.6, "mean_absolute_difference_in_changes_between_members_as_percent_of_their_mean_size": 57.1}}}]}